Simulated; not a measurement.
{"formula": "SrIn2P2", "space_group": "P6_3/mmc", "property": "Seebeck coefficient against doping and temperature", "of": {"carriers": "electrons"}, "method": {"name": "Boltzmann equation at a constant relaxation time, on r²SCAN's bands with spin–orbit coupling and without rVV10", "program": "The DFT code and BoltzTraP2 26.3.1", "known_error": "In our tests on 18 doped crystals with gaps under 1 eV in r²SCAN, it missed 76 measured coefficients by 24 μV/K in the median, and nine in ten by under 100. Our checks add no k-points between the lines that a note describes, so a value can occasionally be off by several times what they show, above all where many bands cross near an edge, as in a supercell."}, "notes": ["Each mass is that of one parabolic band with as many electrons and the same conductivity or Seebeck coefficient. Those are of the electrons alone, and count the undoped crystal's own among them.", "The values without an axis are for grains of all orientations side by side.", "While one sign of carrier conducts, the coefficient depends on how the relaxation time changes with energy, and not on its length. The second set of values has scattering in proportion to the density of states, which in doped crystals missed measurements by more, nearly always falling short, and sometimes had the wrong sign.", "The highest power factor is sought among the dopings of 10¹⁷ to 10²¹ per cm³ that give the coefficient the carriers' own sign, and leave the Fermi level within 0.5 eV of the gap.", "Doping only moves the Fermi level in the static crystal's bands, which is crude at 10²¹ per cm³. Phonon drag and polarons are left out, and whether the crystal can be so doped or so heated isn't calculated."], "caution": "Some of these results are doubtful; see the notes after them.", "structure": {"cell": {"a": 4.105, "c": 17.855}, "sites": [["Sr", "2a", 0, 0, 0], ["In", "4f", "1/3", "2/3", 0.1722], ["P", "4f", "1/3", "2/3", 0.6087]], "relaxed_in": "r²SCAN+rVV10", "starting_structure": "a measured one from the Crystallography Open Database"}, "values": {"net_doping_per_cm3": [1e+18, 1e+19, 1e+20, 1e+21], "seebeck_coefficient_microvolt_per_K": {"300 K": [-227, -119, -149, -52], "600 K": [-483, -323, -227, -98], "900 K": [-602, -454, -288, -134]}, "seebeck_coefficient_with_scattering_by_density_of_states_microvolt_per_K": {"300 K": [-169, -30, 83, -29], "600 K": [-304, -126, 9, -22], "900 K": [-392, -226, -59, -10]}, "seebeck_coefficient_by_axis_microvolt_per_K": {"a": {"300 K": [-233, -134, -166, -53], "600 K": [-515, -354, -243, -98], "900 K": [-649, -473, -299, -133]}, "c": {"300 K": [-220, -94, -95, -47], "600 K": [-413, -249, -167, null], "900 K": [-455, -389, -242, null]}}, "conductivity_over_relaxation_time_1e18_per_ohm_m_s": {"300 K": [0.22, 1.8, 9.4, 66], "600 K": [0.13, 1.1, 8.4, 63], "900 K": [0.087, 0.81, 7.3, 59]}, "conductivity_over_relaxation_time_by_axis_1e18_per_ohm_m_s": {"a": {"300 K": [0.2, 1.6, 11, 86], "600 K": [0.13, 1.2, 9.9, 81], "900 K": [0.099, 0.94, 8.8, 75]}, "c": {"300 K": [0.28, 2.0, 6.8, 25], "600 K": [0.12, 0.99, 5.3, 27], "900 K": [0.063, 0.54, 4.2, null]}}, "undoped_seebeck_coefficient_microvolt_per_K": {"600 K": -47, "900 K": 9}, "undoped_seebeck_coefficient_with_scattering_by_density_of_states_microvolt_per_K": {"600 K": -360, "900 K": -16}, "undoped_seebeck_coefficient_by_axis_microvolt_per_K": {"a": {"600 K": -503, "900 K": -372}, "c": {"600 K": 350, "900 K": 369}}, "undoped_conductivity_over_relaxation_time_1e18_per_ohm_m_s": {"600 K": 0.00091, "900 K": 0.03}, "undoped_conductivity_over_relaxation_time_by_axis_1e18_per_ohm_m_s": {"a": {"600 K": 0.00063, "900 K": 0.022}, "c": {"600 K": 0.0015, "900 K": 0.046}}, "undoped_carriers_of_each_sign_per_cm3": {"600 K": 3600000000000000.0, "900 K": 1.6e+17}, "fermi_level_above_the_conduction_band_bottom_eV": {"300 K": [0.01, 0.11, 0.22, 0.37], "600 K": [-0.1, 0.03, 0.17, 0.36], "900 K": [-0.27, -0.09, 0.09, 0.33]}, "conductivity_mass_in_electron_masses": {"300 K": [0.13, 0.16, 0.3, 0.43], "600 K": [0.22, 0.25, 0.34, 0.45], "900 K": [0.34, 0.35, 0.39, 0.48]}, "seebeck_mass_in_electron_masses": {"300 K": [0.12, 0.21, 1.3, 1.7], "600 K": [0.46, 0.61, 1.3, 1.8], "900 K": [1.1, 1.1, 1.4, 1.7]}, "highest_power_factor_over_relaxation_time_1e10_W_per_m_K2_s": {"300 K": 27, "600 K": 67, "900 K": 110}, "doping_at_that_power_factor_per_cm3": {"300 K": 3e+20, "600 K": 5e+20, "900 K": 8e+20}, "seebeck_coefficient_at_that_power_factor_microvolt_per_K": {"300 K": -114, "600 K": -139, "900 K": -151}, "gap_of_these_bands_eV": 0.81}, "ground_state": {"method": "r²SCAN+rVV10", "program": "dft", "energy_above_hull_meV_per_atom": 0, "magnetic_order": "none"}, "notes_on_the_results": {"notes": ["The undoped crystal's own electrons and holes change the coefficient by 10 μV/K or more up to 10¹⁸ per cm³ at 900 K, and the second set's often at heavier doping and lower temperature too. Those values hang on the gap, and on giving electrons and holes the same relaxation time. r²SCAN usually makes a gap too narrow. HSE06 gives these bands a gap of 1.03 eV.", "The bands have a gap of 0.81 eV, against a gap of 0.81 eV without spin–orbit coupling.", "The sums count the calculated bands' states within 1.2 eV of the band edges, with BoltzTraP2's limit on the Fermi function's argument (fd._FD_XMAX) set to 60. For the second set, our script finds the mean squared velocity at each energy in bins of 0.005 meV, on up to eight randomly shifted k-meshes.", "BoltzTraP2 interpolated the bands from 179 k-points that symmetry leaves distinct, and misses further points near the edges by about 2 meV. The crystal's lattice planes lie up to 17.9 Å apart, so each k-point near a band edge was put on a line of 12 across the zone, at right angles to those planes. As a check, the sums were repeated with lines of half as many, and with a Fourier series that is smoother from one line to the next, each time with other random shifts. That changes the given tables of Seebeck coefficients and conductivities by 5% or less, with a coefficient's size taken as at least 86 μV/K and at most 500. Any that it changes by over 5%, or doesn't give, is null, as is an axis's coefficient wherever its conductivity is. So is any mass or power factor that rests on one, or itself changes by over 10%, or whose best doping isn't settled.", "The undoped values hang on the gap, and the coefficient above all on the assumption that electrons and holes have the same relaxation time. At 900 K the two sets disagree even in its sign, so the bands alone don't settle it. At 600 K they hold only for a perfect crystal, since a real one's defects can outnumber so few carriers. At 300 K so few carriers cross the gap that they aren't given.", "The remaining notes are on the crystal's structure and ground state.", "Learned potentials relaxed some other structures of this formula and put them higher, and DFT didn't calculate them, so one may still be lower.", "At its size, the gap in r²SCAN+rVV10 is typically 20 to 40% too narrow, by our tests, and can be under half the real one."]}, "run_times": {"this_property": ["r²SCAN single point, 2 runs (10 atoms): 7 s (72 k-points) and 9 s (243 k-points) on 4 vCPUs (AMD EPYC).", "r²SCAN single point with band energies, 2 runs (10 atoms, 128 k-points): 9 s (bands at 13 k-points) and 19 s (bands at 66 k-points) on 4 vCPUs (AMD EPYC).", "r²SCAN+SOC single point with band energies, 3 runs (10 atoms, 98 k-points): from 10 s (bands at 10 k-points) to 27 s (bands at 67 k-points) on 16 vCPUs (AMD EPYC), summing to 49 s.", "r²SCAN+SOC single point with band energies (10 atoms, 98 k-points, bands at 116 k-points): 2.1 min on 4 vCPUs (Intel Xeon).", "BoltzTraP2, band interpolation and Boltzmann transport, 3 runs (10 atoms, 10 bands): from 9 s (179 irreducible k-points) to 14 s (122 irreducible k-points) on 4 vCPUs (AMD EPYC), summing to 37 s.", "Together these used 27 vCPU-minutes."]}}